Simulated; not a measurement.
{"formula": "AlTi2O4", "space_group": "I-4", "property": "effective masses", "method": {"name": "r²SCAN+U without spin–orbit coupling or phonons, as the bare bands' conductivity masses, averaged over each edge's carriers at 300 K", "program": "The DFT code and BoltzTraP2 26.3.1"}, "notes": ["A carrier's mass is the harmonic mean over directions.", "The distance to the next band is the least at one k-point, among the states within 0.1 eV of the edge.", "The masses are averaged over magnetic domains.", "The moments are held in their order, which a real crystal may have lost at 300 K. Another order, even of nearly the same energy, can halve or double a heavy mass.", "These masses can depend strongly on the U, and with the same U two codes differed by a quarter in one of our tests. Real carriers in such a crystal may hop as small polarons, which are left out.", "The remaining notes are on the crystal's structure and ground state.", "r²SCAN+U can choose the wrong magnetic order, or give one to a crystal that really has none.", "A U can give moments to a compound with one d electron that really has none, as it does the metal SrVO₃, and VO₂, whose ions really pair.", "With a U, an order of the d orbitals can distort a crystal far more than it really does."], "caution": "Some of these results are doubtful; see the notes after them.", "values": {"electron_mass_mₑ": 2.3, "electron_masses_by_direction_mₑ": {"in the ab plane": 3.2, "along c": 1.4}, "electron_density_of_states_mass_mₑ": 3.0, "effective_density_of_conduction_states_at_300_K_per_cm3": 1.3e+20, "distance_to_the_next_conduction_band_of_its_spin_eV": 0.09, "hole_mass_mₑ": 11, "hole_masses_by_direction_mₑ": {"in the ab plane": 8.0, "along c": 30}, "hole_density_of_states_mass_mₑ": 16, "effective_density_of_valence_states_at_300_K_per_cm3": 1.7e+21, "distance_to_the_next_valence_band_of_its_spin_eV": 0.01}, "structure": {"cell": {"a": 5.915, "c": 8.44}, "sites": [["Al", "2a", 0, 0, 0], ["Al", "2c", 0, 0.5, 0.25], ["Ti", "8g", 0.0006, 0.2431, 0.6255], ["O", "8g", 0.0073, 0.2463, 0.8763], ["O", "8g", 0.0078, 0.7417, 0.3744]], "relaxed_in": "r²SCAN+U (U = 1.4 eV on Ti)", "starting_structure": "a calculated one from the Open Quantum Materials Database"}, "ground_state": {"method": "r²SCAN+U", "program": "dft", "energy_above_hull_meV_per_atom": 12, "magnetic_order": "antiferromagnetic"}, "notes_on_the_results": {"notes": ["HSE06 puts a band edge in another valley, so the masses may differ from these.", "The magnetic cell is twice as large as the crystal's primitive cell. That folds the bands, so the next band can be the same one, brought from another wavevector.", "The remaining notes are on the crystal's structure and ground state.", "The crystal's structure is within 0.1 Å of space group Fd-3m.", "The crystal's relaxation began in space group Fd-3m with 14 atoms in the primitive cell, and didn't keep that symmetry.", "Learned potentials relaxed some other structures of this formula and put them higher, and DFT didn't calculate them, so one may still be lower.", "The lowest calculated mixture of competing phases rests on the fitted energy of Ti, with which that metal's compounds are usually off by 0.1 eV for each of its atoms, and seldom by over 0.3. Alloys and other metal-rich compounds of Ti are left out in r²SCAN+U, and one of them might lower the mixture."], "on_the_method": {"known_error": "We have no test on magnets or on bands as narrow as its holes', whose masses depend strongly on the functional and the U, and whose real carriers often hop as small polarons."}}, "run_times": {"this_property": ["r²SCAN+U single point with band energies, 6 runs (28 atoms, 150 k-points, spin-polarised): from 23 s (bands at 1 k-point) to 3.5 min (bands at 320 k-points) on 16 vCPUs (AMD EPYC), summing to 10 min.", "BoltzTraP2, band interpolation and Boltzmann transport (28 atoms, 16 bands, 580 irreducible k-points): 12 s on 4 vCPUs (AMD EPYC).", "Together these used 2.7 vCPU-hours."]}}